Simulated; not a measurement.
{"formula": "BiScO3", "space_group": "Pnma", "property": "spin–orbit splittings at the band edges", "method": {"name": "r²SCAN with spin–orbit coupling", "program": "dft", "known_error": "In our tests on 11 semiconductors with no atom heavier than tellurium, r²SCAN's split-off energies were typically 5% under the measured ones (in Carrier and Wei, arXiv:cond-mat/0403409), while its gaps are usually too narrow, and its spin splittings have had only one test against measurement (Sakano et al., arXiv:1205.3005)."}, "notes": ["The bands, and so the gap, were made self-consistent with spin–orbit coupling, with no atom moved.", "The crystal has an inversion, which with time reversal keeps every level twofold, so no band's spins are split.", "Coordinates of k are in the reciprocal axes of the conventional cell.", "The remaining notes are on the crystal's structure and ground state.", "With spin–orbit coupling a gap in r²SCAN is usually too narrow, so it needn't be nearer the real one than the gap without."], "caution": "The crystal's structure or ground state is in some doubt; see the notes after the results.", "values": {"r²SCAN_gap_without_the_coupling_eV": 3.23, "r²SCAN_gap_with_the_coupling_eV": 2.95, "valence_top_at": "zone-boundary point k = (0, 0, 0.5)", "conduction_bottom_at": "Γ", "valence_spin_splitting_meV": 0, "valence_spin_splitting_coefficient_α_eV_Å": 0, "conduction_spin_splitting_meV": 0, "conduction_spin_splitting_coefficient_α_eV_Å": 0}, "structure": {"cell": {"a": 11.66, "b": 16.195, "c": 5.834}, "sites": [["Bi", "4c", 0.111, 0.25, 0.1883], ["Bi", "4c", 0.3792, 0.25, 0.8206], ["Bi", "8d", 0.1349, 0.0007, 0.321], ["Sc", "8d", 0.1212, 0.1251, 0.7542], ["Sc", "8d", 0.1285, 0.6247, 0.7509], ["O", "4c", 0.1626, 0.25, 0.8207], ["O", "4c", 0.3255, 0.25, 0.1829], ["O", "8d", 0.0092, 0.1482, 0.0369], ["O", "8d", 0.015, 0.6543, 0.4661], ["O", "8d", 0.0815, 0.5007, 0.6852], ["O", "8d", 0.233, 0.1043, 0.4671], ["O", "8d", 0.2551, 0.0927, 0.9731]], "relaxed_in": "r²SCAN", "starting_structure": "a measured one from the Crystallography Open Database"}, "ground_state": {"method": "r²SCAN", "program": "dft", "energy_above_hull_meV_per_atom": 25, "magnetic_order": "none"}, "notes_on_the_results": {"notes": ["Without the coupling, neither edge is a threefold level that lies clear of the other bands, so no split-off energy is given.", "The remaining notes are on the crystal's structure and ground state.", "The ground state's band edges weren't searched for again with spin–orbit coupling, so its gap with that may be too wide.", "Without spin–orbit coupling, a wide gap in r²SCAN of an oxide of Bi is typically within about 10% of the measured edge of absorption."]}, "run_times": {"this_property": ["r²SCAN+SOC single point with band energies (80 atoms, 8 k-points, with a search for the band edges over many further k-points): 2.6 min on 16 vCPUs (AMD EPYC)."]}}